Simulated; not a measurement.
{"material": "amorphous Hf₅₈Si₃₂Lu₁₀ oxide", "family": "amorphous high-κ oxides", "design": {"base": "Hf", "second": "Lu", "second_percent": 10, "third": "Si", "third_percent": 32, "fourth": null, "fourth_percent": 0, "nitrogen": 0}, "nominal_atomic_percent": {"Hf": 19.66, "Lu": 3.39, "O": 66.1, "Si": 10.85}, "method": "One cell of this glass, which learned potentials quenched from the melt and DFT then relaxed. One cell's values scatter about the glass's. Springs kept the hot anions from pairing. So fast a quench leaves more disorder than a real glass has, and the composition may really crystallise or unmix. VASP then calculated the cells in r²SCAN+rVV10 at one k-point, without spin. A cell counts as relaxed if no force is over 0.15 eV/Å. A learned potential proposes how the ions follow a strain or a field, and directions in which it slides are pinned. That can leave one cell's modulus a fifth too high. The moduli are Voigt's averages, an upper bound. Neighbours are counted within 1.32 times the cation's usual distance to its three nearest anions, and their means are over the cations. The mean bond length averages each kind of bond's median. The formation energy is from the elements' crystals and molecules, whose runs had their own cutoff and k-meshes, with no correction. The electrons' responses are plain r²SCAN's. The spectrum is of independent electrons on a finer mesh, with the empty bands raised by HSE06's shift. Tauc's line is fitted where α is 30,000 to 200,000 per cm, and no gap is given where it ends well below the cells' lowest transitions. The index is at 633 nm, from ε∞ in a finite field, with that spectrum's dispersion.", "check_against_measurements": {"summary": "Against measurements on dense films and bulk glasses of oxides and oxynitrides, this method's mean error, and its root-mean-square error in a change, were: density 1% low and 5% (45 cases); Young's modulus 18% low and 21% (29 cases); index 1% high and 3% (34 cases); dielectric constant κ 3% low and 37% (76 cases); Tauc gap 13% low and 23% (31 cases, and 1 with no value). Over amorphous materials of all sorts, they were 1% high and 2% for 50 bond lengths, and 1% high and 13% for 53 coordination numbers. No formation energy or thermal conductivity was compared.", "properties": {"density": {"bar": "met", "least_change_taken_as_resolved": "12%"}, "Young's modulus": {"bar": "missed, with an error in a change of 21% (23% among films), against a bar of 11% and 64% for predicting no change", "least_change_taken_as_resolved": "26%"}, "refractive index": {"bar": "missed, with an error in a change of 4.1% among films, against a bar of 3.5% and 19% for predicting no change", "least_change_taken_as_resolved": "7%"}, "dielectric constant κ": {"bar": "missed, with an error in a change of 37% (45% among films), against a bar of 15% and 90% for predicting no change", "least_change_taken_as_resolved": "57%"}, "Tauc gap": {"bar": "missed, with an error in a change of 23%, against a bar of 9% and 39% for predicting no change", "least_change_taken_as_resolved": "26%"}, "mean bond length": {"bar": "missed, with an error in a change of 2.7% among films, against a bar of 2% and 22% for predicting no change", "least_change_taken_as_resolved": "4%"}, "mean coordination number": {"bar": "missed, with an error in a change of 13% (15% among films), against a bar of 10% and 69% for predicting no change", "least_change_taken_as_resolved": "17%"}}}, "atoms_in_the_cell": {"Hf": 20, "Lu": 4, "O": 68, "Si": 11}, "density_g_per_cm3": 6.83, "youngs_modulus_gpa": 89.119, "mean_coordination": 5.457, "mean_bond_length_angstrom": 2.01, "formation_energy_ev_per_atom": -3.454, "static_dielectric_constant": 12.365, "refractive_index": 1.856, "tauc_gap_ev": 5.501, "bulk_modulus_gpa": 76.418, "shear_modulus_gpa": 34.128, "electronic_dielectric_constant": 3.364, "hse06_gap_between_levels_at_gamma_ev": 5.16, "failures": [], "structure_from_the_learned_potential": {"cubic_cell_side_angstrom": 11.121, "positions_angstrom": {"Hf": [[0.293, 4.377, 9.532], [11.076, 4.629, 2.295], [2.391, 8.188, 5.803], [4.663, 6.662, 4.567], [5.886, 1.417, 8.124], [8.274, 2.398, 10.574], [10.864, 4.27, 6.237], [2.537, 9.492, 10.548], [3.022, 5.981, 8.13], [0.427, 0.168, 5.48], [1.58, 10.382, 2.699], [0.504, 8.116, 8.95], [6.004, 9.57, 6.402], [8.752, 9.967, 3.95], [3.659, 0.292, 4.976], [6.779, 1.432, 4.912], [0.368, 0.783, 10.297], [1.717, 3.017, 4.033], [2.848, 4.588, 0.602], [8.303, 4.45, 8.231]], "Lu": [[4.62, 9.121, 1.955], [9.875, 1.229, 2.237], [2.248, 2.456, 7.461], [5.686, 1.96, 1.76]], "O": [[9.18, 4.073, 2.568], [2.171, 0.42, 6.501], [5.101, 1.347, 3.806], [3.98, 2.033, 8.713], [5.913, 2.899, 6.34], [7.142, 2.855, 8.867], [4.805, 4.699, 4.674], [10.888, 6.534, 1.685], [8.307, 8.023, 3.766], [2.228, 6.479, 0.726], [0.398, 4.76, 4.42], [4.635, 9.405, 10.774], [5.741, 10.446, 8.454], [10.088, 5.246, 7.873], [2.741, 7.131, 4.263], [3.774, 2.543, 0.451], [7.78, 9.249, 7.099], [6.793, 6.033, 10.725], [9.185, 1.201, 9.106], [0.843, 10.176, 9.331], [0.831, 2.36, 9.167], [2.605, 8.007, 9.223], [7.007, 5.464, 2.183], [10.066, 1.831, 0.197], [7.645, 1.005, 6.921], [10.738, 10.814, 3.524], [9.938, 9.534, 5.61], [3.807, 4.293, 7.187], [1.898, 0.975, 3.913], [4.599, 6.063, 9.294], [2.346, 4.684, 9.711], [3.369, 2.606, 5.406], [3.902, 6.961, 6.595], [7.725, 1.204, 1.047], [0.172, 2.597, 2.889], [6.799, 3.508, 0.508], [4.047, 9.431, 5.725], [1.281, 7.25, 7.229], [0.609, 2.478, 5.776], [6.268, 8.11, 9.164], [6.98, 5.853, 8.118], [6.927, 3.077, 3.464], [0.17, 6.383, 10.078], [4.723, 5.03, 1.01], [6.378, 7.512, 5.49], [7.901, 5.393, 4.571], [0.759, 0.206, 1.094], [0.642, 8.498, 11.074], [1.433, 9.627, 4.753], [10.344, 0.571, 6.967], [5.261, 0.486, 6.314], [5.218, 7.473, 2.93], [2.211, 4.217, 2.526], [8.679, 10.175, 1.898], [8.967, 7.123, 6.119], [8.541, 0.975, 4.027], [3.556, 10.393, 3.255], [2.56, 9.188, 1.381], [9.945, 8.538, 8.145], [1.258, 4.449, 7.475], [2.755, 0.441, 10.361], [7.246, 10.002, 10.724], [0.613, 4.145, 0.43], [9.243, 3.014, 6.943], [9.248, 4.073, 9.97], [5.987, 10.772, 1.811], [5.543, 1.113, 10.351], [6.871, 10.356, 4.766]], "Si": [[5.956, 9.546, 9.82], [7.744, 4.464, 3.208], [4.556, 3.692, 5.891], [6.301, 5.05, 0.792], [3.964, 1.54, 10.307], [7.407, 10.698, 1.06], [9.195, 8.62, 6.762], [7.857, 7.008, 4.921], [0.717, 6.955, 0.465], [6.117, 6.515, 9.316], [9.113, 1.406, 7.495]]}}, "structure_relaxed_by_dft": {"cubic_cell_side_angstrom": 11.127, "positions_angstrom": {"Hf": [[0.283, 4.377, 9.534], [11.096, 4.626, 2.301], [2.383, 8.194, 5.818], [4.658, 6.672, 4.593], [5.894, 1.423, 8.115], [8.287, 2.399, 10.567], [10.857, 4.272, 6.235], [2.522, 9.5, 10.578], [3.011, 5.993, 8.138], [0.427, 0.199, 5.471], [1.586, 10.374, 2.719], [0.497, 8.119, 8.971], [6.003, 9.566, 6.405], [8.763, 9.97, 3.948], [3.66, 0.291, 4.986], [6.782, 1.421, 4.912], [0.399, 0.785, 10.316], [1.726, 3.02, 4.033], [2.849, 4.589, 0.592], [8.302, 4.464, 8.244]], "Lu": [[4.636, 9.13, 1.963], [9.886, 1.231, 2.235], [2.248, 2.466, 7.465], [5.685, 1.961, 1.758]], "O": [[9.201, 4.04, 2.589], [2.166, 0.424, 6.513], [5.095, 1.346, 3.817], [3.983, 2.037, 8.712], [5.902, 2.891, 6.348], [7.149, 2.857, 8.865], [4.809, 4.707, 4.677], [10.892, 6.53, 1.692], [8.307, 8.029, 3.778], [2.227, 6.478, 0.713], [0.4, 4.755, 4.416], [4.634, 9.431, 10.782], [5.749, 10.463, 8.457], [10.087, 5.246, 7.873], [2.726, 7.121, 4.285], [3.76, 2.548, 0.444], [7.778, 9.261, 7.107], [6.791, 6.039, 10.721], [9.147, 1.184, 9.103], [0.835, 10.178, 9.357], [0.824, 2.362, 9.166], [2.6, 8.028, 9.235], [7.04, 5.459, 2.17], [10.085, 1.822, 0.177], [7.637, 1.013, 6.905], [10.752, 10.807, 3.523], [9.933, 9.553, 5.611], [3.798, 4.305, 7.184], [1.904, 0.976, 3.925], [4.587, 6.07, 9.304], [2.342, 4.686, 9.706], [3.372, 2.604, 5.409], [3.908, 6.989, 6.61], [7.737, 1.207, 1.04], [0.204, 2.592, 2.866], [6.81, 3.507, 0.498], [4.049, 9.429, 5.712], [1.292, 7.24, 7.258], [0.596, 2.481, 5.756], [6.255, 8.119, 9.165], [6.959, 5.854, 8.107], [6.925, 3.075, 3.466], [0.169, 6.382, 10.087], [4.732, 5.019, 1.01], [6.382, 7.508, 5.511], [7.912, 5.389, 4.574], [0.79, 0.2, 1.099], [0.641, 8.504, 11.09], [1.452, 9.65, 4.768], [10.343, 0.587, 6.958], [5.263, 0.477, 6.317], [5.246, 7.477, 2.961], [2.206, 4.228, 2.52], [8.699, 10.178, 1.891], [8.972, 7.13, 6.126], [8.557, 0.975, 4.033], [3.563, 10.415, 3.249], [2.561, 9.167, 1.406], [9.963, 8.552, 8.141], [1.248, 4.445, 7.469], [2.757, 0.45, 10.363], [7.248, 10.006, 10.728], [0.622, 4.146, 0.423], [9.247, 3.018, 6.965], [9.261, 4.07, 9.974], [6.015, 10.783, 1.827], [5.551, 1.122, 10.364], [6.882, 10.36, 4.771]], "Si": [[5.954, 9.56, 9.821], [7.758, 4.455, 3.209], [4.556, 3.697, 5.893], [6.313, 5.049, 0.786], [3.972, 1.546, 10.303], [7.428, 10.708, 1.055], [9.197, 8.634, 6.767], [7.859, 7.007, 4.931], [0.711, 6.958, 0.47], [6.108, 6.52, 9.312], [9.104, 1.406, 7.493]]}}, "run_times": ["melt and quench on the learned potential PET-MAD-S 1.6 (with VASP's single points, to correct its pressure), 6 runs (98 to 103 atoms): 7,475 to 9,192 s each on 4 vCPUs (AMD EPYC).", "r²SCAN+rVV10 relaxation in VASP, 6 runs (98 to 103 atoms): 623 to 1,482 s each on 16 vCPUs (AMD EPYC, Intel Xeon).", "r²SCAN response to a field in VASP, 4 runs (98 to 103 atoms): 1,485 to 2,884 s each on 16 vCPUs (AMD EPYC, Intel Xeon).", "r²SCAN+rVV10 force constants in VASP, 4 runs (98 to 103 atoms): 871 to 1,420 s each on 16 vCPUs (AMD EPYC).", "r²SCAN+rVV10 elastic constants in VASP, 6 runs (98 to 103 atoms): 1,162 to 3,311 s each on 16 vCPUs (AMD EPYC).", "HSE06 levels in VASP, 4 runs (98 to 103 atoms): 309 to 534 s each on 16 vCPUs (AMD EPYC, Intel Xeon).", "r²SCAN optical spectrum in VASP, 4 runs (98 to 103 atoms): 914 to 1,498 s each on 16 vCPUs (AMD EPYC)."]}